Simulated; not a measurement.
{"material": "amorphous SiO₂/largely crystalline HfO₂ with an oxide layer of 50% V and 50% Zr", "family": "dipole layers between amorphous silica and largely crystalline hafnia", "design": {"dopant": "V", "codopant": "Zr", "share": 50}, "added_cations_1e14_per_cm2": {"V": 3.63, "Zr": 3.63}, "method": "Learned potentials made this structure. NEP89 quenched the two films, and PET-MAD relaxed them, and then, with every mass set to 25 u, melted the middle of the stack at 5000 K, held it at 3200 K for 4.5 ps, cooled it to 1400 K in 9 ps and then to 100 K, and relaxed it. r²SCAN at 500 eV (PAW, Γ point, dipole correction) then relaxed it for up to 12 steps, towards 0.12 eV/Å. Atoms tagged 0 stayed where the potentials put them, and those tagged 2 moved as one body. The undoped stacks' and crystalline oxides' values were calculated beforehand in the DFT code, with the same PAW files. A threshold shift is the vacuum step of a blank, which is the same stack with a layer of HfO₂, less this stack's.", "check_against_measurements": "This method missed its check: for six elements, differences between mean shifts were 0.32 V off, where 0.25 was allowed and predicting no change gives 0.44. That supports a large change's direction, and not its size. The other quantities are unchecked. No measured shift was compared for V. No measured shift was compared for Zr.", "limits": "There is no silicon channel, gate metal or fixed charge, and the layer was put at the interface by hand. The potentials have no explicit long-range electrostatics. PET-MAD's energies favour large dipoles more than r²SCAN's do, so it probably exaggerates differences between layers. The slab's free faces can set its gap. The melt's height is fixed by an assumed volume for each oxide, which the added thickness mostly repeats.", "note": "This is one small glass. Its step scatters from glass to glass by 0.6 to 1.2 V, depending on the layer, so only the mean of many is a prediction. A state's shares are as the DFT code divides it among the atoms, and another division would give other shares.", "zero_of_the_shifts": "The blank only adds HfO₂ to HfO₂, which should shift nothing, yet its vacuum step lies 0.26 ± 0.05 V from that of the stack with no layer, for an unknown cause. So the zero of these shifts is unsure by about that much, and those from the blank were mostly more negative than the measured ones. This layer's mean shift is negative from the blank and positive from the stack with no layer, so the calculation doesn't show which way it moves a threshold.", "threshold_shift_of_all_cells_V": {"mean": -0.211, "standard_error": 0.069, "cells": 127, "mean_from_the_stack_with_no_layer": 0.052}, "r2SCAN": {"vacuum_step_hafnia_less_silica_eV": -1.147, "slab_gap_eV": 2.585, "highest_filled_state_shares": {"O": 0.95, "Si": 0.0, "Hf": 0.05, "Zr": 0.0, "V": 0.0}, "lowest_empty_state_shares": {"O": 0.27, "Si": 0.0, "Hf": 0.02, "Zr": 0.03, "V": 0.68}, "threshold_shift_V": -0.476, "largest_force_left_eV_per_angstrom": 0.054, "dopants": {"V": {"effective_coordination_number": 3.95, "oxygen_bond_angstrom": 1.722, "share_of_its_oxygens_on_Si": 0.0, "share_of_its_oxygens_on_Hf": 0.71}, "Zr": {"effective_coordination_number": 5.55, "oxygen_bond_angstrom": 2.098, "share_of_its_oxygens_on_Si": 0.18, "share_of_its_oxygens_on_Hf": 0.59}}, "Si_O_Si_bridges": 45, "oxygens_on_one_Si": 6, "O_O_bonds": 0}, "structure_from_the_learned_potentials": {"cell_angstrom": [10.5, 10.5, 30.0], "elements": "O Si O Si O O O Si Si Si Si O O O O O O O Si O O O O O O O O Si Si O O O Si Si Si Si O O O O O Si O Si Si O O Si O O O Si Si Si O O Si O O O O O O O O O O Si Si O O Si O O O O Hf O Hf O Hf O O O O O O O Hf O O O O Hf O Hf Hf Hf Hf Hf O O O O O O O O Hf Hf O O O O O O O O Hf Hf O O Hf O Hf O O Hf O Hf O Hf O O Hf O Hf O Hf Hf O Hf O O O O O Zr O V O O V O O Zr Zr O Zr O O O V O O V O O O O", "tags": "11100011011101111000110011011101001011001111000111100000000100000100000112211211111112122112122122112222121111211122211212222222211211212212112211111111111111111111111111", "positions_angstrom": [[0.295, 7.835, 11.972], [3.854, 1.352, 17.401], [6.71, 2.275, 10.383], [8.991, 2.382, 6.576], [5.299, 9.043, 7.476], [9.316, 6.219, 5.491], [8.911, 10.341, 16.906], [9.557, 1.337, 11.614], [4.609, 7.704, 8.059], [2.011, 5.101, 11.482], [6.783, 2.416, 12.024], [1.76, 9.879, 10.409], [9.418, 9.768, 7.838], [0.329, 2.373, 11.76], [7.273, 5.217, 10.058], [3.039, 6.374, 11.518], [4.391, 5.121, 9.739], [3.86, 3.095, 8.364], [1.38, 1.75, 6.936], [6.755, 5.609, 5.483], [3.528, 0.053, 18.327], [4.585, 7.686, 9.691], [10.026, 8.776, 5.49], [5.055, 3.831, 6.224], [6.854, 4.023, 12.367], [8.997, 1.157, 10.077], [8.08, 2.36, 7.93], [4.466, 6.419, 10.711], [9.959, 6.436, 11.575], [0.561, 5.389, 12.113], [10.437, 7.407, 7.688], [5.542, 1.691, 12.784], [5.292, 5.45, 6.157], [2.692, 6.386, 6.508], [2.52, 0.66, 9.651], [8.342, 5.941, 9.116], [5.72, 6.348, 11.749], [9.761, 5.989, 10.002], [0.071, 2.704, 6.849], [8.96, 0.892, 5.872], [1.916, 4.474, 9.964], [1.927, 2.378, 12.122], [2.555, 3.856, 12.336], [0.446, 9.296, 11.235], [9.948, 10.167, 6.34], [8.339, 5.241, 7.676], [8.464, 3.611, 5.658], [7.608, 1.504, 9.252], [10.25, 10.446, 12.136], [0.102, 2.417, 17.218], [8.254, 1.793, 12.47], [4.161, 2.634, 6.842], [5.199, 0.071, 7.991], [8.218, 5.172, 6.057], [0.951, 0.298, 6.337], [2.693, 2.35, 6.17], [10.4, 7.28, 6.057], [2.547, 5.174, 7.601], [3.906, 0.121, 8.969], [9.928, 8.99, 10.075], [8.208, 7.57, 8.957], [5.4, 6.366, 7.524], [3.919, 6.022, 5.473], [6.625, 0.3, 8.698], [1.715, 1.569, 8.499], [2.779, 1.623, 10.951], [4.995, 1.237, 6.865], [9.597, 8.398, 8.688], [3.162, 4.442, 8.928], [3.12, 7.67, 7.402], [1.366, 6.71, 5.656], [7.091, 5.457, 11.662], [5.52, 9.732, 14.444], [1.895, 9.726, 24.522], [1.896, 6.228, 24.527], [0.025, 4.378, 18.828], [4.36, 4.648, 20.344], [1.893, 2.725, 24.523], [2.037, 8.658, 15.457], [5.157, 5.848, 16.307], [4.331, 0.872, 20.288], [3.324, 6.567, 19.812], [2.471, 4.157, 19.788], [5.509, 6.201, 20.98], [2.609, 6.788, 15.052], [4.3, 4.478, 22.513], [3.872, 8.648, 16.401], [9.549, 4.483, 22.512], [3.046, 7.976, 24.098], [5.61, 9.838, 20.804], [8.375, 9.53, 20.161], [9.553, 7.975, 22.513], [0.431, 0.894, 15.317], [3.042, 0.976, 24.095], [6.82, 0.978, 22.71], [1.541, 5.996, 19.093], [0.46, 9.726, 22.993], [5.71, 6.227, 22.997], [4.672, 7.993, 20.4], [9.638, 7.954, 20.369], [9.546, 0.982, 22.51], [1.575, 4.478, 22.708], [9.586, 9.73, 24.461], [9.584, 2.73, 24.463], [8.355, 6.463, 20.573], [9.588, 6.227, 24.469], [3.165, 9.36, 20.481], [0.364, 6.079, 20.829], [1.667, 9.873, 19.325], [9.174, 4.694, 20.416], [6.824, 4.479, 22.707], [2.666, 5.493, 17.412], [0.071, 2.657, 20.844], [6.788, 8.061, 16.438], [4.296, 0.977, 22.513], [7.147, 6.227, 24.526], [4.337, 9.728, 24.471], [0.05, 0.782, 18.927], [6.85, 2.957, 18.677], [8.291, 0.978, 24.095], [2.396, 1.355, 20.14], [4.337, 6.225, 24.466], [8.296, 7.977, 24.097], [1.58, 7.977, 22.707], [3.042, 4.475, 24.097], [7.144, 2.729, 24.524], [6.827, 7.976, 22.709], [5.706, 2.729, 22.997], [7.146, 9.726, 24.523], [9.119, 1.014, 20.413], [0.909, 7.966, 19.175], [5.708, 9.726, 22.998], [8.096, 2.936, 20.337], [6.065, 7.846, 18.848], [0.457, 2.728, 22.994], [8.016, 4.891, 18.547], [8.294, 4.478, 24.096], [1.571, 0.977, 22.706], [1.229, 2.66, 19.146], [0.459, 6.228, 22.997], [5.231, 2.743, 20.793], [6.601, 6.224, 17.697], [4.302, 7.983, 22.516], [4.334, 2.727, 24.465], [1.237, 9.816, 17.17], [0.166, 4.058, 15.313], [5.537, 4.682, 18.706], [1.554, 2.749, 15.485], [3.173, 4.059, 15.227], [9.554, 7.222, 16.657], [8.446, 6.241, 12.212], [0.208, 6.215, 17.279], [3.463, 5.566, 15.952], [0.277, 9.776, 20.919], [8.36, 5.998, 16.216], [9.396, 4.166, 16.937], [7.409, 9.537, 18.306], [7.536, 0.988, 18.995], [4.143, 0.673, 13.898], [10.427, 8.12, 15.501], [5.905, 10.349, 17.122], [2.294, 1.787, 13.601], [5.487, 9.113, 16.03], [7.817, 2.979, 16.943], [8.858, 7.926, 18.146], [10.42, 0.54, 16.885], [2.516, 2.328, 17.419], [4.982, 2.0, 18.386], [4.011, 1.241, 15.78], [2.747, 9.668, 13.992]]}, "structure_after_r2SCAN": {"cell_angstrom": [10.5, 10.5, 30.0], "elements": "O Si O Si O O O Si Si Si Si O O O O O O O Si O O O O O O O O Si Si O O O Si Si Si Si O O O O O Si O Si Si O O Si O O O Si Si Si O O Si O O O O O O O O O O Si Si O O Si O O O O Hf O Hf O Hf O O O O O O O Hf O O O O Hf O Hf Hf Hf Hf Hf O O O O O O O O Hf Hf O O O O O O O O Hf Hf O O Hf O Hf O O Hf O Hf O Hf O O Hf O Hf O Hf Hf O Hf O O O O O Zr O V O O V O O Zr Zr O Zr O O O V O O V O O O O", "tags": "11100011011101111000110011011101001011001111000111100000000100000100000112211211111112122112122122112222121111211122211212222222211211212212112211111111111111111111111111", "positions_angstrom": [[0.344, 7.801, 11.962], [4.429, 1.089, 17.186], [6.822, 2.329, 10.346], [8.991, 2.382, 6.576], [5.299, 9.043, 7.476], [9.316, 6.219, 5.491], [9.466, 10.05, 16.72], [9.661, 1.317, 11.579], [4.609, 7.704, 8.059], [2.017, 5.055, 11.506], [6.933, 2.462, 11.972], [1.775, 9.944, 10.464], [9.418, 9.768, 7.838], [0.516, 2.234, 11.729], [7.263, 5.246, 10.06], [3.03, 6.344, 11.521], [4.394, 5.124, 9.734], [3.86, 3.095, 8.364], [1.38, 1.75, 6.936], [6.755, 5.609, 5.483], [4.115, -0.222, 18.088], [4.572, 7.682, 9.693], [10.026, 8.776, 5.49], [5.055, 3.831, 6.224], [6.883, 4.051, 12.364], [9.056, 1.116, 10.055], [8.08, 2.36, 7.93], [4.454, 6.412, 10.716], [9.98, 6.419, 11.57], [0.554, 5.343, 12.109], [10.437, 7.407, 7.688], [5.755, 1.613, 12.673], [5.292, 5.45, 6.157], [2.692, 6.386, 6.508], [2.539, 0.679, 9.636], [8.342, 5.941, 9.116], [5.713, 6.36, 11.752], [9.762, 5.972, 9.998], [0.071, 2.704, 6.849], [8.96, 0.892, 5.872], [1.933, 4.443, 9.982], [2.116, 2.3, 12.085], [2.582, 3.824, 12.374], [0.476, 9.276, 11.254], [9.948, 10.167, 6.34], [8.339, 5.241, 7.676], [8.464, 3.611, 5.658], [7.657, 1.48, 9.239], [10.21, 10.384, 12.144], [0.673, 2.159, 17.041], [8.42, 1.916, 12.425], [4.161, 2.634, 6.842], [5.199, 0.071, 7.991], [8.218, 5.172, 6.057], [0.951, 0.298, 6.337], [2.693, 2.35, 6.17], [10.4, 7.28, 6.057], [2.547, 5.174, 7.601], [3.906, 0.121, 8.969], [10.008, 8.948, 10.059], [8.208, 7.57, 8.957], [5.4, 6.366, 7.524], [3.919, 6.022, 5.473], [6.625, 0.3, 8.698], [1.715, 1.569, 8.499], [2.95, 1.683, 10.841], [4.995, 1.237, 6.865], [9.597, 8.398, 8.688], [3.162, 4.442, 8.928], [3.12, 7.67, 7.402], [1.366, 6.71, 5.656], [7.097, 5.49, 11.662], [5.985, 9.513, 14.181], [2.548, 9.45, 24.284], [2.549, 5.952, 24.288], [0.647, 4.132, 18.603], [4.988, 4.384, 20.105], [2.546, 2.45, 24.284], [2.567, 8.322, 15.241], [5.755, 5.568, 16.038], [4.954, 0.589, 20.052], [3.956, 6.292, 19.58], [3.089, 3.896, 19.568], [6.15, 5.924, 20.739], [3.198, 6.476, 14.78], [4.953, 4.202, 22.275], [4.433, 8.35, 16.162], [10.202, 4.208, 22.273], [3.698, 7.701, 23.86], [6.252, 9.557, 20.537], [9.006, 9.246, 19.918], [10.206, 7.7, 22.275], [0.881, 0.691, 15.134], [3.695, 0.701, 23.857], [7.473, 0.703, 22.471], [2.169, 5.731, 18.862], [1.112, 9.45, 22.755], [6.363, 5.952, 22.759], [5.304, 7.707, 20.165], [10.269, 7.68, 20.143], [10.199, 0.707, 22.272], [2.228, 4.202, 22.47], [10.239, 9.454, 24.223], [10.237, 2.455, 24.224], [8.997, 6.193, 20.344], [10.24, 5.952, 24.23], [3.8, 9.084, 20.24], [0.999, 5.816, 20.6], [2.291, 9.598, 19.09], [9.804, 4.419, 20.19], [7.477, 4.204, 22.469], [3.275, 5.252, 17.177], [0.692, 2.38, 20.616], [7.324, 7.783, 16.127], [4.949, 0.702, 22.274], [7.8, 5.952, 24.287], [4.99, 9.453, 24.232], [0.656, 0.501, 18.692], [7.444, 2.675, 18.479], [8.944, 0.703, 23.856], [3.018, 1.078, 19.914], [4.99, 5.95, 24.228], [8.949, 7.701, 23.858], [2.232, 7.702, 22.468], [3.695, 4.2, 23.858], [7.796, 2.454, 24.285], [7.48, 7.701, 22.47], [6.359, 2.453, 22.758], [7.798, 9.451, 24.285], [9.731, 0.734, 20.19], [1.527, 7.694, 18.932], [6.36, 9.451, 22.759], [8.735, 2.652, 20.112], [6.666, 7.552, 18.58], [1.11, 2.452, 22.755], [8.615, 4.605, 18.342], [8.947, 4.203, 23.858], [2.224, 0.701, 22.468], [1.852, 2.404, 18.944], [1.112, 5.953, 22.759], [5.878, 2.474, 20.537], [7.2, 5.937, 17.424], [4.955, 7.708, 22.277], [4.986, 2.452, 24.227], [1.816, 9.539, 16.921], [0.742, 3.836, 15.134], [6.138, 4.413, 18.451], [2.094, 2.512, 15.335], [3.777, 3.754, 15.038], [10.122, 6.941, 16.413], [8.458, 6.266, 12.201], [0.803, 5.981, 17.048], [4.066, 5.276, 15.703], [0.91, 9.505, 20.684], [8.926, 5.705, 15.988], [9.957, 3.881, 16.744], [7.98, 9.27, 18.093], [8.102, 0.704, 18.807], [4.531, 0.396, 13.702], [10.972, 7.849, 15.245], [6.468, 10.061, 16.891], [2.654, 1.59, 13.45], [6.032, 8.855, 15.766], [8.397, 2.681, 16.741], [9.421, 7.64, 17.883], [10.975, 0.254, 16.697], [3.104, 2.073, 17.228], [5.577, 1.73, 18.143], [4.517, 0.953, 15.568], [3.138, 9.39, 13.774]]}, "run_times": ["melt and quench of 2 cells with the learned potential PET-MAD, 64 runs (170 atoms): 2,926 to 6,431 s each on 4 vCPUs (AMD EPYC, Intel Xeon).", "r²SCAN relaxation, 128 runs (170 atoms): 110 to 1,240 s each on 16 vCPUs (AMD EPYC, Intel Xeon).", "HSE06 single point, 3 runs (170 atoms): 637 to 2,384 s each on 16 vCPUs (AMD EPYC, Intel Xeon)."]}